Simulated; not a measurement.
{"formula": "Ag2Al2TeS3", "space_group": "C2", "property": "point defect", "of": {"defect": "F on S's site", "site": ["S", "4c", 0.2496, 0.2874, 0.6989]}, "method": {"name": "HSE06 supercell at one k-point, with the atoms held where r²SCAN left them after a search in PBEsol, and corrected for its size", "program": "VASP 6.6.1, with our DFT code for the band gap and the permittivities, and pydefect 0.10.1 for the correction"}, "notes": ["Only the nearest neighbours are listed, so longer bonds may be left out.", "The remaining notes are on the crystal's structure and ground state.", "r²SCAN puts Cu's and Ag's filled d levels too high, so such a compound's gap is typically 0.6 to 1.1 eV too narrow, and can close."], "caution": "Some of these results are doubtful; see the notes after them.", "structure": {"cell": {"a": 12.043, "b": 5.796, "c": 6.028, "beta": 117.45}, "sites": [["Ag", "4c", 0.1412, 0, 0.8708], ["Al", "4c", 0.1313, 0.544, 0.3967], ["Te", "2a", 0, 0.3008, 0], ["S", "2b", 0, 0.7446, 0.5], ["S", "4c", 0.2496, 0.2874, 0.6989]], "relaxed_in": "r²SCAN", "starting_structure": "a calculated one from the Open Quantum Materials Database"}, "values": {"host_band_gap_eV": 2.6, "stable_charges": [1, -1], "transition_levels": [{"charges": "+1/-1", "above_valence_band_eV": 2.04, "below_conduction_band_eV": 0.55}]}, "ground_state": {"method": "r²SCAN", "program": "our DFT code", "energy_above_hull_meV_per_atom": 49, "magnetic_order": "none"}, "notes_on_the_results": {"notes": ["Charges from +1 to −1 were calculated, in a supercell of 48 atoms whose images lie 10.7 Å apart. There, at one mean-value k-point, away from Γ, VASP relaxed 13 defect structures with PBEsol, and then, with r²SCAN, the best at each charge that the defect held. A relaxation stops, often at its first step in the second functional, once it is predicted to gain under 4 meV more in the first or 8 meV in the second, and that gain is counted. One that runs out of steps may have up to 50 meV left. The size correction (after Kumagai and Oba) uses a static permittivity of 8.0 to 8.7 by axis. Of two sites it is on the one that is lowest at a charge of +1, by 0.24 eV in PBEsol. Its other charges were started only there, and on another site its levels may differ.", "VASP then ran HSE06 on four of the defect's structures and on the perfect cell, with the atoms held. Those are the states that were stable in r²SCAN or might become so, and the hybrid hasn't tested any other charge. The valence-band top is the perfect cell's highest level, moved by r²SCAN's step from its k-point to the true top, and the gap of 2.6 eV is HSE06's by our DFT code. These values leave out spin–orbit coupling, which narrows the ground state's gap by 0.05 eV.", "As the Fermi level rises through the gap, the defect's charge goes from +1 to −1. (+1/−1) lies 2.04 eV above the valence-band top and 0.55 eV below the conduction-band bottom. It takes more than one electron at once (negative U), and there the charge 0 lies 0.41 eV higher.", "Counting from the valence-band top, the study from r²SCAN's energies, in the same gap, has (+1/−1) at 1.94 eV.", "At a charge of +1, it has 2 Al at 1.85 Å, where S had 2 Al at 2.27 Å and 2 Ag at 2.61 Å (of which 2 Ag are now 3.89 to 4.18 Å away), and lies 0.9 Å off the site, and one Ag atom has moved 0.8 Å away from the defect's site. At a charge of −1, it has 2 Al at 1.77 to 1.92 Å, where S had 2 Al at 2.27 Å and 2 Ag at 2.61 Å (of which 2 Ag are now 3.09 to 3.19 Å away), and lies 1.5 Å off the site, and one Ag atom has moved 1.0 Å towards the defect's site.", "HSE06 often makes so wide a gap too narrow, by a few tenths of an eV or, in the widest, by over 2 eV, so levels may lie further from one edge or both than is given, and one just inside the true gap may be missed."], "on_the_method": {"known_error": "Twenty donors' levels were 0.13 eV from measured ones on average, but the eight deeper than 0.1 eV were 0.3 off and the worst 1.2."}}, "run_times": {"this_property": ["Our DFT code, r²SCAN single point (8 atoms, 60 k-points): 9 s on 4 vCPUs (AMD EPYC).", "Our DFT code, HSE06 single point with band energies (8 atoms, 60 k-points, bands at 3 k-points): 64 s on 16 vCPUs (AMD EPYC).", "Our DFT code, r²SCAN single point with band energies (8 atoms, 5×5×5 k-mesh, bands at 4 k-points): 18 s on 4 vCPUs (AMD EPYC).", "Our DFT code, r²SCAN DFPT Γ-point phonons, permittivity and Born charges with their ground state (8 atoms, 96 k-points, further k-points of its own for the field's response): 30 s on 16 vCPUs (AMD EPYC).", "pydefect, finite-size charge corrections, 21 runs: 2 to 3 s each on 4 vCPUs, summing to 46 s.", "Its runs, timed or not, include those on the perfect crystal, and the semilocal search for the defect's structures."]}}